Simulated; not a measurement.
{"formula": "Y5ScRh6", "space_group": "Cmmm", "property": "relaxed structure and formation energy", "method": {"name": "r²SCAN", "program": "dft", "known_error": "On alloys and other crystals with few anions or none in our tests, it missed measured formation enthalpies by 0.05 eV per atom and volumes by 1.5% on average. Its competing phases and elements may have used any of our builds. Put on one zero, their energies agreed within 0.13 meV per atom in nine of ten, but about one magnetic run in fifty ended in another state."}, "notes": ["A learned potential took the relaxation's first steps, and DFT finished it. No distortion of lower symmetry was looked for, except any that an order of spins or orbitals brings, so the crystal may be unstable against one.", "The hull is built from a list of measured and predicted phases of these elements, in the same method. Most of those were relaxed by a learned potential and then loosely by DFT, which in a few left the potential's cell as it was.", "In our tests the cohesive energies of 22 transition metals missed by 0.4 eV per atom on average, and a compound carries its elements' errors in proportion.", "The states at the Fermi level are averaged over about 0.1 eV.", "A label such as Y1 counts that element's sites, in the structure's order.", "The formation energy is relative to hcp Y (ferromagnetic in r²SCAN, unlike the real metal; the moments lower that metal by about 40 meV per Y atom), hcp Sc (ferromagnetic in r²SCAN, unlike the real metal; the moments lower that metal by about 40 meV per Sc atom) and fcc Rh.", "Our list of phases has no other structure of this formula, so none was compared."], "structure": {"cell": {"a": 4.786, "b": 14.352, "c": 6.768}, "sites": [["Y", "2a", 0, 0, 0], ["Y", "4i", 0, 0.3335, 0], ["Y", "4j", 0, 0.3352, 0.5], ["Sc", "2d", 0, 0, 0.5], ["Rh", "4l", 0, 0.5, 0.2591], ["Rh", "8n", 0, 0.163, 0.2549]], "relaxed_in": "r²SCAN", "before_relaxation": {"source": "a calculated one from the Alexandria database", "space_group": "Cmmm", "cell": {"a": 4.788, "b": 14.398, "c": 6.873}, "sites": [["Y", "2a", 0, 0, 0], ["Y", "4i", 0, 0.3335, 0], ["Y", "4j", 0, 0.3351, 0.5], ["Sc", "2d", 0, 0, 0.5], ["Rh", "4l", 0, 0.5, 0.2594], ["Rh", "8n", 0, 0.163, 0.2549]]}}, "values": {"formation_energy_eV_per_atom": -0.889, "energy_above_hull_meV_per_atom": 19, "cohesive_energy_eV_per_atom": 5.66, "band_gap_eV": 0.0, "states_at_fermi_level_per_eV_per_atom": 0.4, "unenhanced_sommerfeld_coefficient_mJ_per_K2_per_mol_of_atoms": 0.95, "density_g_per_cm3": 7.91, "volume_Å3_per_atom": 19.37, "magnetic_order": "none", "dimensions_of_bonding": 3, "is_polar": false, "nearest_neighbours_Å": {"Sc–Rh": 2.87, "Y–Rh": 2.87}, "neighbours": {"Y1": "8 Rh (4 at 2.91 and 4 at 2.97 Å), 4 Y at 3.38 Å and 2 Sc at 3.38 Å", "Y2": "8 Rh (4 at 2.95, 2 at 2.96 and 2 at 2.99 Å) and 6 Y (4 at 3.38 and 2 at 3.39 Å)", "Y3": "8 Rh (2 at 2.87, 4 at 2.91 and 2 at 2.98 Å), 2 Sc at 3.36 Å and 4 Y (2 at 3.38 and 2 at 3.42 Å)", "Sc": "8 Rh (4 at 2.87 and 4 at 2.90 Å) and 6 Y (4 at 3.36 and 2 at 3.38 Å)", "Rh1": "6 Y (2 at 2.87, 2 at 2.96 and 2 at 2.97 Å), 2 Sc at 2.90 Å and 5 Rh (1 at 3.26 and 4 at 3.35 Å)", "Rh2": "1 Sc at 2.87 Å, 7 Y at 2.91 to 2.99 Å and 6 Rh at 3.32 to 3.46 Å"}, "lowest_mixture_of_other_formulas": [{"formula": "YRh", "space_group": "Pm-3m", "share_of_atoms": 0.833, "formation_energy_eV_per_atom": -0.874, "structure_is_from": "the Materials Project"}, {"formula": "ScRh", "space_group": "Pm-3m", "share_of_atoms": 0.167, "formation_energy_eV_per_atom": -1.075, "structure_is_from": "the Materials Project"}], "energy_above_that_mixture_meV_per_atom": 19}, "notes_on_the_results": {"notes": ["The relaxed crystal is itself among the listed phases, one from Alexandria.", "No lower state came from starting with parallel or opposed spins."]}, "run_times": {"relaxation_and_ground_state": ["The learned potential PET-MAD, first guess at the structure, which DFT may not use (12 atoms): 14 s on 4 vCPUs (AMD EPYC).", "r²SCAN single point, 8 runs (12 atoms): from 12 s (144 k-points, light settings) to 50 s (144 k-points, spin-polarised, light settings) on 4 vCPUs (AMD EPYC), summing to 4.2 min.", "r²SCAN single point, 4 runs: from 12 s (12 atoms, 384 k-points) to 24 s (24 atoms, 72 k-points, spin-polarised, light settings) on 16 vCPUs (AMD EPYC), summing to 72 s.", "r²SCAN relaxation (12 atoms, 160 k-points, 4 steps): 12 s on 16 vCPUs (AMD EPYC).", "r²SCAN single point with band energies (12 atoms, 192 k-points, bands at 190 k-points): 14 s on 16 vCPUs (AMD EPYC).", "Together these used 44 vCPU-minutes."]}}